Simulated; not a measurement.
{"formula": "CsScThSe5", "space_group": "Cmcm", "property": "electric field gradients and quadrupole couplings", "method": {"name": "r²SCAN+rVV10", "program": "dft", "known_error": "In our tests on 74 crystals, 83 quadrupole couplings of various elements lay typically 10% from the measured ones, and within 25% four times in five, though small ones can be far off."}, "notes": ["The gradients are for atoms at rest. Vzz is the tensor's principal value of largest size. A coupling is the size of eQVzz/h, for the isotope's tabulated quadrupole moment Q (Stone, IAEA, INDC(NDS)-0833, 2021). A site's number counts its element's sites in the structure's order.", "Spin–orbit coupling is left out, which can move the gradients at and beside Th. In our tests it moved some heavy elements' by next to nothing, and Bi's in Bi₂Se₃ by over half.", "We haven't compared a gradient at Th with measurement, so the known error doesn't cover it.", "The remaining notes are on the crystal's structure and ground state.", "The gap in r²SCAN+rVV10 is typically 20 to 30% too narrow, by our tests."], "caution": "Some of these results are doubtful; see the notes after them.", "values": {"sites": {"Cs": {"Vzz_1e21_V_per_m2": 4.41, "asymmetry": 0.19, "isotope": "133Cs", "quadrupole_coupling_size_MHz": 0.365, "highest_NQR_line_MHz": 0.078}, "Sc": {"Vzz_1e21_V_per_m2": 1.47, "asymmetry": 0.84, "Vzz_axis": "towards a neighbouring Se", "isotope": "45Sc", "quadrupole_coupling_size_MHz": 7.84, "highest_NQR_line_MHz": 1.55}, "Th": {"Vzz_1e21_V_per_m2": -17.6, "asymmetry": 0.19, "isotope": "229Th", "quadrupole_coupling_size_MHz": 1321, "highest_NQR_line_MHz": 393}, "Se1": {"Vzz_1e21_V_per_m2": -3.69, "asymmetry": 0.58}, "Se2": {"Vzz_1e21_V_per_m2": 55.2, "asymmetry": 0.02}, "Se3": {"Vzz_1e21_V_per_m2": -3.35, "asymmetry": 0.19}}}, "structure": {"cell": {"a": 4.101, "b": 21.636, "c": 10.642}, "sites": [["Cs", "4c", 0, 0.1585, 0.25], ["Sc", "4a", 0, 0, 0], ["Th", "4c", 0, 0.3797, 0.25], ["Se", "4c", 0, 0.9784, 0.25], ["Se", "8f", 0, 0.2057, 0.6378], ["Se", "8f", 0, 0.4169, 0.5187]], "relaxed_in": "r²SCAN+rVV10", "starting_structure": "a guess, made by putting other elements into another crystal's structure, and relaxing or resizing it with learned potentials"}, "ground_state": {"method": "r²SCAN+rVV10", "program": "dft", "energy_above_hull_meV_per_atom": 0, "magnetic_order": "none"}, "notes_on_the_results": {"notes": ["Where the asymmetry is near 1, Vzz's sign and axis say little."]}, "run_times": {"this_property": ["r²SCAN+rVV10 single point with electric field gradients (16 atoms, 80 k-points): 68 s on 4 vCPUs (Intel Xeon)."]}}